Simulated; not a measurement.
{"formula": "ZrVGe", "space_group": "I4/mmm", "property": "pair of antisites", "of": {"defect": "V and Zr on each other's sites", "charge": 0}, "method": {"name": "r²SCAN supercell, relaxed in a fixed cell", "program": "dft", "known_error": "It wasn't checked against measurement; in our tests larger cells changed it by up to 0.52 eV, and may change it by more where the two atoms aren't neighbours or leave their sites."}, "notes": ["Two nearby atoms of unlike elements, from among Ge, V and Zr, were exchanged in an antiferromagnetic supercell of 96 atoms that repeats every 10.6 Å, and all atoms were relaxed in the fixed cell."], "caution": "The crystal's structure or ground state is in some doubt; see the notes after the results.", "values": {"energy_to_exchange_two_nearby_atoms_eV": 1.87}, "structure": {"cell": {"a": 3.759, "c": 14.547}, "sites": [["Zr", "4e", 0, 0, 0.1763], ["V", "4c", 0, 0.5, 0], ["Ge", "4e", 0, 0, 0.3721]], "relaxed_in": "r²SCAN", "starting_structure": "a calculated one from the Materials Project"}, "ground_state": {"method": "r²SCAN", "program": "dft", "energy_above_hull_meV_per_atom": 0, "magnetic_order": "antiferromagnetic"}, "notes_on_the_results": {"notes": ["The cheapest pair is V–Zr (3.18 Å), whose exchange takes 1.87 eV.", "The mean distance to the atoms that were nearest to each site goes from 2.65 to 2.74 Å with Zr on V's site (4 V and 4 Ge) and from 2.77 to 2.72 Å with V on Zr's site (5 Ge).", "The exchanged atoms' moments: V −1.5 μB, against −1.3 on its own site. Each is counted in a sphere whose size follows the atom's shortest bond, so part of a change can come from that. It has a net moment of 1.13 μB.", "A learned potential (PET-OMat) gave DFT its first guess, and found no other low minimum by pushing the atoms around this pair, leaving aside any in which it goes back. Further pairs were relaxed only with that potential, which puts Ge–V (2.64 Å), Ge–Zr (2.75 Å) and Ge–Zr (2.85 Å) higher, though it can misrank them.", "The remaining notes are on the crystal's structure and ground state.", "Only some starts reach its moments, and DFT often gives such a metal moments that the real one lacks, so this one's may not be real."]}, "run_times": {"this_property": ["The learned potential PET-OMat, relaxations of a supercell with an antisite pair (96 atoms, 4 defect positions): 24 s on 16 vCPUs (Intel Xeon).", "r²SCAN relaxation in a fixed cell, 2 runs (96 atoms, 18 k-points, spin-polarised, 4 steps): 5.7 to 6.1 min each on 16 vCPUs (AMD EPYC).", "r²SCAN single point, 4 runs (spin-polarised): from 26 s (12 atoms, 768 k-points) to 4.2 min (96 atoms, 18 k-points) on 16 vCPUs (AMD EPYC), summing to 12 min.", "r²SCAN single point (12 atoms, 144 k-points, spin-polarised): 30 s on 4 vCPUs (AMD EPYC).", "r²SCAN single point (96 atoms, 96 k-points, spin-polarised): 8.1 min on 32 vCPUs (AMD EPYC).", "Together these used 11 vCPU-hours.", "Its runs, timed or not, include those on the perfect crystal."]}}